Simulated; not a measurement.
{"formula": "In2S5", "space_group": "Cc", "property": "relaxed structure and formation energy", "method": {"name": "r²SCAN+rVV10", "program": "dft", "known_error": "On compounds with a large volume per atom in our tests, it missed measured formation enthalpies by 0.06 eV per atom and volumes by 1.7% on average. Its competing phases and elements may have used any of our builds. Put on one zero, their energies agreed within 0.13 meV per atom in nine of ten, but about one magnetic run in fifty ended in another state."}, "notes": ["The hull is built from a list of measured and predicted phases of these elements, in the same method. Most of those were relaxed by a learned potential and then loosely by DFT, which in a few left the potential's cell as it was.", "A label such as In1 counts that element's sites, in the structure's order.", "The formation energy is relative to fcc In and orthorhombic S₈.", "The gap in r²SCAN+rVV10 is typically 20 to 30% too narrow, by our tests."], "structure": {"cell": {"a": 3.98, "b": 14.93, "c": 11.157, "beta": 94.26}, "sites": [["In", "4a", 0, 0.0127, 0], ["In", "4a", 0.0507, 0.3765, 0.7427], ["S", "4a", 0.0512, 0.0199, 0.2612], ["S", "4a", 0.1035, 0.3167, 0.1374], ["S", "4a", 0.3729, 0.3509, 0.9906], ["S", "4a", 0.4358, 0.2819, 0.2788], ["S", "4a", 0.4979, 0.1122, 1.0104]], "relaxed_in": "r²SCAN+rVV10", "before_relaxation": {"source": "a guess, made by putting other elements into another crystal's structure, and relaxing or resizing it with learned potentials", "space_group": "Cc", "cell": {"a": 3.984, "b": 14.897, "c": 11.591, "beta": 94.37}, "sites": [["In", "4a", 0, 0.0074, 0], ["In", "4a", 0.0404, 0.3763, 0.7092], ["S", "4a", 0.039, 0.0217, 0.2342], ["S", "4a", 0.1275, 0.3127, 0.1044], ["S", "4a", 0.3942, 0.3475, 0.9646], ["S", "4a", 0.4485, 0.2828, 0.2456], ["S", "4a", 0.4905, 0.1066, 0.9837]]}}, "values": {"formation_energy_eV_per_atom": -0.479, "energy_above_hull_meV_per_atom": 73, "cohesive_energy_eV_per_atom": 3.43, "band_gap_eV": 1.42, "gap_is_direct": true, "least_direct_gap_eV": 1.42, "density_g_per_cm3": 3.92, "volume_Å3_per_atom": 23.61, "magnetic_order": "none", "dimensions_of_bonding": 3, "is_polar": true, "nearest_neighbours_Å": {"S–S": 2.05, "In–S": 2.45}, "neighbours": {"In1": "5 S at 2.47 to 2.91 Å", "In2": "5 S (4 at 2.45 to 2.59 and 1 at 2.99 Å) [1 more S at 3.54 Å]", "S1": "4 In at 2.52 to 2.91 Å", "S2": "2 S at 2.05 and 2.09 Å (109° apart)", "S3": "1 S at 2.09 Å and 2 In at 2.47 and 2.99 Å", "S4": "1 S at 2.05 Å and 1 In at 2.45 Å (S–S–In 104°)", "S5": "3 In (1 at 2.47, 1 at 2.50 and 1 at 2.59 Å)"}, "shortest_distances_of_other_pairs_Å": {"In–In": 3.74}, "lowest_mixture_of_other_formulas": [{"formula": "In2S3", "space_group": "I4_1/amd", "share_of_atoms": 0.714, "formation_energy_eV_per_atom": -0.772, "structure_is_from": "the Materials Project"}, {"formula": "S", "share_of_atoms": 0.286}], "energy_above_that_mixture_meV_per_atom": 73}, "notes_on_the_results": {"notes": ["DFT reaches this structure both by itself and after a learned potential has taken the relaxation's first steps. No distortion of lower symmetry was looked for, except any that an order of spins or orbitals brings, so the crystal may be unstable against one.", "Through its 5 S, In1 shares edges with 3 In, and corners with 5 In (In–S–In 106 to 165°). Through its 5 S, In2 shares edges with 3 In, and corners with 3 In (In–S–In 104 to 108°).", "The crystal's strongest bonds, judged by their lengths, formed layers before its relaxation, and now form a three-dimensional network. A bond that joins them, In–S, has shortened from 3.13 to 2.73 Å.", "An estimate puts this formula's other structure higher. It rests on a stored DFT result in the DFT code's r²SCAN, shifted by a fit to the scale of the DFT code's r²SCAN+rVV10. Only the shift depends on a structure that a learned potential relaxed.", "No moments survive from a start with parallel spins.", "The band gap is direct, at Γ."]}, "run_times": {"relaxation_and_ground_state": ["The learned potential PET-MAD, first guess at the structure, which DFT may not use (14 atoms): 12 s on 4 vCPUs (AMD EPYC).", "r²SCAN+rVV10 single point, 3 runs (14 atoms): from 7 s (40 k-points, spin-polarised) to 15 s (135 k-points) on 16 vCPUs (AMD EPYC), summing to 34 s.", "r²SCAN+rVV10 relaxation, 2 runs (14 atoms): 12 s (20 k-points, 8 steps) and 13 s (40 k-points, 7 steps) on 16 vCPUs (AMD EPYC).", "r²SCAN+rVV10 single point with band energies, 3 runs (14 atoms, 40 k-points): from 8 s (bands at 21 k-points) to 14 s (bands at 83 k-points) on 16 vCPUs (AMD EPYC), summing to 30 s.", "Together these used 25 vCPU-minutes."]}}